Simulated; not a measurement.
{"series": "Ions by the loss of CO from MoBr(CO)ₙ, in the gas", "what_changes": "the number of CO ligands, n", "about": "These values are gathered from the members' own records, and the series may have further members that aren't given here. A pair of members is compared in the methods that have both. The methods disagree on it if two put it in opposite orders, each by more than any stated margin, and it's otherwise too close to tell if one is within that margin. Signs are counted likewise. A percentage is null where the mean size is within the margin. Agreement between methods doesn't show that they're right.", "quantities": [{"quantity": "the threshold at 0 K of dissociative ionisation, in eV", "methods_and_checks": ["A threshold is the least energy that an electron has to bring for the parts at rest, with no barrier or resonance calculated, and a negative one means that the step gives out energy. Single points in PySCF, in a triple-zeta basis with diffuse functions (quadruple zeta for CCSD(T)), on ωB97X-D3(BJ) structures, with a shared spin–orbit shift and, unless the value is vertical, zero-point energy. A member may never have been made. Each ion has the lowest form that any start reached. Other isomers weren't searched for, and may lie lower. The check that follows covers only the members that are marked as within it. On 16 measured thresholds of dissociative ionisation (of halomethanes, three hydrides and three carbonyls), ωB97M-V is off by a mean of 0.25 eV (2.1%), which passes the limit of 3% that was set beforehand, as do its trends."], "members": [{"member": "e⁻ + MoBr(CO) → MoBr⁺ + CO + 2 e⁻", "ωB97M-V": 9.26, "PBE0-D3(BJ)": 9.63, "r²SCAN-D4": 9.88, "B2GP-PLYP-D3(BJ)": 9.43, "CCSD(T)": 9.48}, {"member": "e⁻ + MoBr(CO)2 → MoBr(CO)⁺ + CO + 2 e⁻", "note": "The methods disagree on the spin of MoBr(CO)2: the doublet is lower in B2GP-PLYP-D3(BJ), by up to 0.06 eV. The relaxed MoBr(CO)2 is taken as the quartet in every method.", "ωB97M-V": 9.05, "PBE0-D3(BJ)": 9.45, "r²SCAN-D4": 9.62, "B2GP-PLYP-D3(BJ)": 9.36, "CCSD(T)": 9.22}, {"member": "e⁻ + MoBr(CO)3 → MoBr(CO)2⁺ + CO + 2 e⁻", "note": "The quintet of MoBr(CO)2⁺ lies too close to its triplet to be sure of its spin.", "ωB97M-V": 9.43, "PBE0-D3(BJ)": 9.84, "r²SCAN-D4": 9.99, "B2GP-PLYP-D3(BJ)": 9.91, "CCSD(T)": 9.7}, {"member": "e⁻ + MoBr(CO)4 → MoBr(CO)3⁺ + CO + 2 e⁻", "note": "ωB97M-V lies 0.43 eV outside the other functionals' range for this value, so the main value is unsure. In smaller compounds of transition metals where it did so, CCSD(T) usually lay towards the others.", "ωB97M-V": 9.1, "PBE0-D3(BJ)": 9.54, "r²SCAN-D4": 9.66, "B2GP-PLYP-D3(BJ)": 9.57}], "agreement": {"margin": 0.05, "all methods": {"on_each_member's_sign": {"agree": 4, "disagree": 0}, "on_each_pair's_order": {"agree": 4, "disagree": 1, "too_close_to_tell": 1}}, "PBE0-D3(BJ) against ωB97M-V": {"on_each_member's_sign": {"agree": 4, "disagree": 0}, "on_each_pair's_order": {"agree": 5, "disagree": 0, "too_close_to_tell": 1}, "mean_difference": 0.405, "mean_absolute_difference_as_percent_of_the_mean_size": 4.4, "mean_absolute_difference_in_changes_between_members_as_percent_of_their_mean_size": 16.9}, "r²SCAN-D4 against ωB97M-V": {"on_each_member's_sign": {"agree": 4, "disagree": 0}, "on_each_pair's_order": {"agree": 5, "disagree": 0, "too_close_to_tell": 1}, "mean_difference": 0.578, "mean_absolute_difference_as_percent_of_the_mean_size": 6.3, "mean_absolute_difference_in_changes_between_members_as_percent_of_their_mean_size": 14.6}, "B2GP-PLYP-D3(BJ) against ωB97M-V": {"on_each_member's_sign": {"agree": 4, "disagree": 0}, "on_each_pair's_order": {"agree": 4, "disagree": 1, "too_close_to_tell": 1}, "mean_difference": 0.357, "mean_absolute_difference_as_percent_of_the_mean_size": 3.9, "mean_absolute_difference_in_changes_between_members_as_percent_of_their_mean_size": 83.8}, "CCSD(T) against ωB97M-V": {"on_each_member's_sign": {"agree": 3, "disagree": 0}, "on_each_pair's_order": {"agree": 3, "disagree": 0}, "mean_difference": 0.22, "mean_absolute_difference_as_percent_of_the_mean_size": 2.4, "mean_absolute_difference_in_changes_between_members_as_percent_of_their_mean_size": 26.3}}}, {"quantity": "the threshold at 0 K of dissociative attachment, with the electron on what remains, in eV", "methods_and_checks": ["A threshold is the least energy that an electron has to bring for the parts at rest, with no barrier or resonance calculated, and a negative one means that the step gives out energy. Single points in PySCF, in a triple-zeta basis with diffuse functions (quadruple zeta for CCSD(T)), on ωB97X-D3(BJ) structures, with a shared spin–orbit shift and, unless the value is vertical, zero-point energy. A member may never have been made. Each ion has the lowest form that any start reached. Other isomers weren't searched for, and may lie lower. Thresholds of attachment aren't checked against measurements."], "members": [{"member": "e⁻ + MoBr(CO) → MoBr⁻ + CO", "ωB97M-V": 0.06, "PBE0-D3(BJ)": 0.28, "r²SCAN-D4": 0.34, "B2GP-PLYP-D3(BJ)": 0.25, "CCSD(T)": 0.02}, {"member": "e⁻ + MoBr(CO)2 → MoBr(CO)⁻ + CO", "note": "The methods disagree on the spin of MoBr(CO)2: the doublet is lower in B2GP-PLYP-D3(BJ), by up to 0.06 eV. The relaxed MoBr(CO)2 is taken as the quartet in every method.", "ωB97M-V": -0.22, "PBE0-D3(BJ)": -0.08, "r²SCAN-D4": -0.03, "B2GP-PLYP-D3(BJ)": 0.06, "CCSD(T)": -0.34}, {"member": "e⁻ + MoBr(CO)3 → MoBr(CO)2⁻ + CO", "ωB97M-V": -0.65, "PBE0-D3(BJ)": -0.49, "r²SCAN-D4": -0.43, "B2GP-PLYP-D3(BJ)": -0.61, "CCSD(T)": -0.77}, {"member": "e⁻ + MoBr(CO)4 → MoBr(CO)3⁻ + CO", "ωB97M-V": -2.27, "PBE0-D3(BJ)": -2.3, "r²SCAN-D4": -2.33, "B2GP-PLYP-D3(BJ)": -2.59}], "agreement": {"margin": 0.05, "all methods": {"on_each_member's_sign": {"agree": 2, "disagree": 1, "too_close_to_tell": 1}, "on_each_pair's_order": {"agree": 6, "disagree": 0}}, "PBE0-D3(BJ) against ωB97M-V": {"on_each_member's_sign": {"agree": 4, "disagree": 0}, "on_each_pair's_order": {"agree": 6, "disagree": 0}, "mean_difference": 0.123, "mean_absolute_difference_as_percent_of_the_mean_size": 17.2, "mean_absolute_difference_in_changes_between_members_as_percent_of_their_mean_size": 10.4}, "r²SCAN-D4 against ωB97M-V": {"on_each_member's_sign": {"agree": 3, "disagree": 0, "too_close_to_tell": 1}, "on_each_pair's_order": {"agree": 6, "disagree": 0}, "mean_difference": 0.158, "mean_absolute_difference_as_percent_of_the_mean_size": 23.4, "mean_absolute_difference_in_changes_between_members_as_percent_of_their_mean_size": 14.2}, "B2GP-PLYP-D3(BJ) against ωB97M-V": {"on_each_member's_sign": {"agree": 3, "disagree": 1}, "on_each_pair's_order": {"agree": 6, "disagree": 0}, "mean_difference": 0.0475, "mean_absolute_difference_as_percent_of_the_mean_size": 25.9, "mean_absolute_difference_in_changes_between_members_as_percent_of_their_mean_size": 26.3}, "CCSD(T) against ωB97M-V": {"on_each_member's_sign": {"agree": 2, "disagree": 0, "too_close_to_tell": 1}, "on_each_pair's_order": {"agree": 3, "disagree": 0}, "mean_difference": -0.0933, "mean_absolute_difference_as_percent_of_the_mean_size": 30.1, "mean_absolute_difference_in_changes_between_members_as_percent_of_their_mean_size": 11.3}}}]}